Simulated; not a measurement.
{"formula": "Mg3CdTe4", "space_group": "P-43m", "property": "a dopant's or impurity's charge states, levels and formation energy", "of": {"defect": "Al on Mg's site"}, "series": ["Guests on Mg's site in Mg3CdTe4 (P-43m)", "Al on Mg's site in different crystals"], "results": {"r²SCAN+rVV10": {"method": {"name": "r²SCAN+rVV10 supercell at one k-point, searched from several starting structures in PBEsol, corrected for its size, and set against HSE06's band edges, with the energies of the states that are stable or nearly so from a larger supercell of 96 atoms", "program": "VASP 6.6.1 for the supercells and the alignment of the band edges, and our DFT code for the host's permittivities, gap in HSE06 and competing phases, with our own scripts for the search, the relaxations and the size correction", "known_error": "As it's run here, 16 levels of single donors were 0.12 eV from measured ones on average, or 39% of their mean depth. It gave no value for 4 more, which may be the harder ones. The tests of the method as it's run here weren't blind: the calculation, and our rules for which values count, were refined after results on those cases had been seen, though nothing was fitted to them. With earlier builds and no larger supercell, a blind test missed our pass mark on 20 donors, whose depths were 0.15 eV from measured ones on average (75% of the mean depth). Formation energies were checked only for 8 interstitial 3d metals in Si, and were 0.43 eV (16%) from measured ones on average, and mostly too low.", "formation_energies": "They are VASP's, all lowered by 0.03 eV, which is our DFT code's difference from it on single points at a charge of +1, each with its own elements. That is because VASP's PAW files here are lighter."}, "values": {"host_band_gap_in_HSE06_eV": 2.75, "stable_charges": null, "transition_levels": [{"charges": "+1/0", "above_valence_band_eV": null, "below_conduction_band_eV": null}, {"charges": "0/-1", "above_valence_band_eV": null, "below_conduction_band_eV": null}], "formation_energy_with_fermi_level_at_valence_band_top_eV": {"+1": -1.38, "0": null, "-1": 3.9}, "formation_energy_with_fermi_level_in_mid_gap_eV": 0.0, "growth_for_these_energies": {"favours_the_defect": "most", "chemical_potentials_from_elements_at_0_K_eV": {"Al": 0.0, "Mg": -1.11}, "in_equilibrium_with": ["elemental Al", "solid CdTe from the Materials Project", "solid CdAl₂Te₄ from the Materials Project", "solid MgTe from the Materials Project"]}, "unpaired_electrons": {"+1": 0, "0": 1, "-1": 0}}, "bader_charges": {"method": "Bader's partition of r²SCAN+rVV10's density in our DFT code, on VASP's structures and spins, in units of e. They are usually much smaller than formal charges.", "by_the_cell's_charge": {"+1": {"guest": 2.03, "atom_that_it_replaces": 1.6, "nearest_neighbours": [{"element": "Te", "count": 4, "mean_charge": -1.32, "in_the_perfect_crystal": -1.36}]}, "−1": {"guest": 0.69, "atom_that_it_replaces": 1.6, "nearest_neighbours": [{"element": "Mg", "count": 2, "mean_charge": 1.6, "in_the_perfect_crystal": 1.6}, {"element": "Cd", "count": 1, "mean_charge": 0.6, "in_the_perfect_crystal": 0.62}, {"element": "Te", "count": 3, "mean_charge": -1.3, "in_the_perfect_crystal": -1.36}]}}}, "second_code": {"method": "Our DFT code repeated the stable states in r²SCAN+rVV10 as single points on VASP's structures and spins, with its own PAW files and its own energies of the elements. It then searched each for a lower electronic state, with the spin free and the atoms held. The structures, the band edges, any change in a larger supercell and any hydrogen-like estimate are taken from the first calculation, so those aren't checked. For a localised carrier only the closed shell at its structure was repeated, since its energy is taken from that.", "formation_energy_from_the_elements_in_mid_gap": {"VASP_eV": 1.13, "dft_eV": 1.1, "difference_as_percent": -2.6}, "search_by_charge": {"+1": "It found no state more than 0.05 eV lower.", "−1": "It found no state more than 0.05 eV lower."}}}, "HSE06": {"method": {"name": "HSE06 supercell at one k-point, with the atoms relaxed from where r²SCAN+rVV10 left them after a search in PBEsol, and corrected for its size, with r²SCAN+rVV10's changes of energy in a larger supercell of 96 atoms", "program": "Our DFT code, after the semilocal runs in VASP 6.6.1, with our own scripts for the search, the relaxations and the size correction", "known_error": "As it's run here, 19 levels of single donors were 0.10 eV from measured ones on average, or 32% of their mean depth. It gave no value for 1 more, which may be the harder ones. The tests of the method as it's run here weren't blind: the calculation, and our rules for which values count, were refined after results on those cases had been seen, though nothing was fitted to them. With an earlier build of VASP, no larger supercell and the atoms held, a blind test missed our pass mark on 20 donors, whose depths were 0.13 eV from measured ones on average (59% of the mean depth)."}, "values": {"host_band_gap_eV": 2.75, "stable_charges": [1, -1], "further_charges_may_be_stable": true, "transition_levels": [{"charges": "+1/-1", "above_valence_band_eV": 2.63, "below_conduction_band_eV": 0.12}]}}, "DD-RSH-CAM": {"method": {"name": "DD-RSH-CAM supercell at one k-point, with the atoms relaxed from where r²SCAN+rVV10 left them after a search in PBEsol, and corrected for its size, with r²SCAN+rVV10's changes of energy in a larger supercell of 96 atoms", "program": "Our DFT code, after the semilocal runs in VASP 6.6.1, with our own scripts for the search, the relaxations and the size correction", "known_error": "As it's run here, 20 levels of single donors were 0.15 eV from measured ones on average, or 50% of their mean depth, and mostly too deep. The tests of the method as it's run here weren't blind: the calculation, and our rules for which values count, were refined after results on those cases had been seen, though nothing was fitted to them. With an earlier build of VASP, no larger supercell and the atoms held, a blind test missed our pass mark on 17 donors, whose depths were 0.19 eV from measured ones on average (79% of the mean depth)."}, "values": {"host_band_gap_eV": 3.36, "stable_charges": [1, -1], "transition_levels": [{"charges": "+1/-1", "above_valence_band_eV": 2.98, "below_conduction_band_eV": 0.38}]}}}, "agreement": "The functionals HSE06 and DD-RSH-CAM agree that this defect can turn positive (a donor level) or negative (an acceptor level), and that it is stable at a charge of +1 and −1. A level counts here however deep it is, and needn't dope the crystal. Further charges may be stable in HSE06. The defect has no settled list of charges in r²SCAN+rVV10. The one level that can be compared is (+1/−1): HSE06 and DD-RSH-CAM put it 96% and 89% of the way up their gaps, and differ by 7% of the gap. Levels that aren't settled in r²SCAN+rVV10 are left out of this comparison, and may differ more. These results aren't independent: the hybrids start from r²SCAN+rVV10's structures and spins, or from each other's, and try no other charge, and r²SCAN+rVV10 takes HSE06's band edges.", "formation_energy_from_the_elements_in_mid_gap": {"about": "The guest comes from its element at 0 K, and any atom that it replaces returns to its own, so no compound limits their chemical potentials. The Fermi level is in the middle of HSE06's gap, and each method has its own lowest charge there. The elements have r²SCAN's structures and magnetic orders in each method, but for weak moments and moves worth under 0.05 eV, and any change that r²SCAN found in a larger supercell is added in each. Unless it's noted otherwise, the r²SCAN and rev-vdW-DF2 values are VASP's, shifted by our DFT code's difference from it on single points in r²SCAN. The HSE06 value comes from the same code and supercells as its levels, with no dispersion forces. The rev-vdW-DF2 value comes from single points in VASP on r²SCAN's structures and spins, at each charge within 0.5 eV of the lowest in r²SCAN. HSE06's and rev-vdW-DF2's formation energies haven't been checked against measurements.", "r²SCAN+rVV10": {"program": "VASP, shifted towards our DFT code", "charge": 1, "energy_eV": 1.1}, "HSE06": {"program": "our DFT code", "charge": 1, "energy_eV": 1.0, "by_charge_with_fermi_level_at_valence_band_top_eV": {"+1": -0.37, "−1": 4.88}}, "rev-vdW-DF2": {"program": "VASP, shifted towards our DFT code", "charge": 1, "energy_eV": 0.96}, "agreement": {"on_the_sign": "they agree", "spread_eV": 0.14, "spread_as_percent_of_the_mean_size": 14}}, "explaining_quantities": {"about": "These are for the first supercell, and the charges that came out stable, except those whose energy is only an estimate. Each functional relaxes from the last one's structure, and stops once it's predicted to gain under 8 meV more (16 in r²SCAN, after its first step), so distances may be a few hundredths of an Å off its own minimum, or still the last one's. One k-point can split bonds that should be equal, by as much as 6% for a soft centre in a narrow gap, and so a splitting of that size doesn't show a real distortion. A guest's move off its site may be false too. Orbitals are Kohn–Sham ones at the supercell's one k-point, which misses the band edges, and count from that functional's own valence-band top with no correction for the cell's charge, so they aren't transition levels. The nearest atoms needn't all be bonded.", "host_band_edges_on_r²SCAN+rVV10's_structure_with_the_mean_potentials_aligned": {"r²SCAN+rVV10": {"valence_band_top_eV": 0.0, "conduction_band_bottom_eV": 2.4}, "HSE06": {"valence_band_top_eV": -0.29, "conduction_band_bottom_eV": 2.46}}, "host_static_permittivity_in_r²SCAN_principal_values": [7.9, 7.9, 7.9], "r²SCAN+rVV10": {"moments_and_shares": "within VASP's atomic spheres", "nearest_atoms_of_the_replaced_atom_Å": {"Te": [2.79, 2.78, 2.79, 2.79]}, "by_charge": {"+1": {"is_settled": false, "no_atom_moved_in_this_functional": true, "nearest_atoms_Å": {"Te": [2.65, 2.65, 2.65, 2.66]}, "guest_off_its_site_Å": 0.01, "largest_move_of_a_host_atom_Å": 0.14, "the_cell's_moment_μB": 0, "highest_filled_orbital": {"eV": -0.33, "percent_on_the_guest": 0}, "lowest_empty_orbital": {"eV": 2.94, "percent_on_the_guest": 27}}, "0": {"is_settled": false, "nearest_atoms_Å": {"Te": [2.82, 2.82, 2.82, 2.82]}, "guest_off_its_site_Å": 0.02, "largest_move_of_a_host_atom_Å": 0.05, "percent_of_the_trapped_carrier_on_the_guest": 33}, "-1": {"is_settled": false, "nearest_atoms_Å": {"Te": [2.79, 2.82, 2.83], "Mg": [3.03, 3.04], "Cd": [3.35]}, "guest_off_its_site_Å": 1.88, "largest_move_of_a_host_atom_Å": 0.24, "the_cell's_moment_μB": 0, "highest_filled_orbital": {"eV": 1.42, "percent_on_the_guest": 31}, "lowest_empty_orbital": {"eV": 3.12, "percent_on_the_guest": 2}}}}, "HSE06": {"moments_and_shares": "Hirshfeld's and Voronoi's, in our DFT code", "nearest_atoms_of_the_replaced_atom_Å": {"Te": [2.79, 2.78, 2.79, 2.79]}, "by_charge": {"+1": {"nearest_atoms_Å": {"Te": [2.64, 2.64, 2.65, 2.65]}, "guest_off_its_site_Å": 0.01, "largest_move_of_a_host_atom_Å": 0.15, "the_cell's_moment_μB": 0, "highest_filled_orbital": {"eV": -0.34, "percent_on_the_guest": 0}, "lowest_empty_orbital": {"eV": 3.38, "percent_on_the_guest": 20}}, "-1": {"no_atom_moved_in_this_functional": true, "nearest_atoms_Å": {"Te": [2.79, 2.82, 2.83], "Mg": [3.03, 3.04], "Cd": [3.35]}, "guest_off_its_site_Å": 1.88, "largest_move_of_a_host_atom_Å": 0.24, "the_cell's_moment_μB": 0, "highest_filled_orbital": {"eV": 1.46, "percent_on_the_guest": 34}, "lowest_empty_orbital": {"eV": 3.56, "percent_on_the_guest": 6}}}}, "DD-RSH-CAM": {"moments_and_shares": "Hirshfeld's and Voronoi's, in our DFT code", "nearest_atoms_of_the_replaced_atom_Å": {"Te": [2.78, 2.78, 2.78, 2.78]}, "by_charge": {"+1": {"nearest_atoms_Å": {"Te": [2.64, 2.64, 2.64, 2.64]}, "guest_off_its_site_Å": 0.01, "largest_move_of_a_host_atom_Å": 0.15, "the_cell's_moment_μB": 0, "highest_filled_orbital": {"eV": -0.35, "percent_on_the_guest": 0}, "lowest_empty_orbital": {"eV": 3.95, "percent_on_the_guest": 21}}, "-1": {"nearest_atoms_Å": {"Te": [2.79, 2.82, 2.82], "Mg": [3.04, 3.05], "Cd": [3.35]}, "guest_off_its_site_Å": 1.86, "largest_move_of_a_host_atom_Å": 0.21, "the_cell's_moment_μB": 0, "highest_filled_orbital": {"eV": 1.57, "percent_on_the_guest": 35}, "lowest_empty_orbital": {"eV": 4.19, "percent_on_the_guest": 7}}}}}, "structure": {"host": {"relaxed_in": "r²SCAN+rVV10", "relaxed_by": "our DFT code", "cell": {"a": 6.458}, "sites": [["Mg", "3c", 0, 0.5, 0.5], ["Cd", "1a", 0, 0, 0], ["Te", "4e", 0.2529, 0.2529, 0.2529]], "starting_structure": "an ordered model of a disordered alloy, made by putting other elements into a structure from the Materials Project or the Crystallography Open Database and relaxing it with the learned potential PET-OMat"}, "defect_in_r²SCAN+rVV10": {"supercell_vectors_Å": [[6.458, -6.458, 6.458], [6.458, -6.458, -6.458], [6.458, 12.917, 0.0]], "the_16_nearest_atoms_from_the_guest_by_charge_Å": {"+1, not settled": [["Te", 1.55, -1.53, -1.51], ["Te", -1.55, 1.53, -1.51], ["Te", 1.55, 1.52, 1.53], ["Te", -1.57, -1.52, 1.53], ["Mg", -3.23, -0.03, -3.19], ["Cd", -0.08, -3.21, -3.21], ["Mg", 3.22, 0.05, -3.2], ["Cd", 0.07, 3.22, -3.21], ["Mg", 3.23, 3.21, -0.04], ["Cd", 0.04, -3.22, 3.22], ["Mg", -3.24, -3.21, -0.04], ["Mg", 3.24, -0.04, 3.21], ["Mg", 3.22, -3.23, 0.05], ["Cd", -0.05, 3.24, 3.22], ["Mg", -3.23, 3.24, 0.05], ["Mg", -3.24, 0.05, 3.22]], "0, not settled": [["Te", 1.67, 1.61, 1.6], ["Te", -1.67, -1.61, 1.6], ["Te", 1.65, -1.61, -1.63], ["Te", -1.65, 1.61, -1.63], ["Cd", 0.0, 3.23, 3.21], ["Cd", 0.01, -3.24, 3.21], ["Mg", -3.25, 0.01, 3.22], ["Mg", -3.24, 3.23, -0.01], ["Mg", 3.25, -0.01, 3.22], ["Mg", 3.25, -3.24, -0.01], ["Mg", 3.25, 3.23, -0.01], ["Mg", -3.24, 0.0, -3.24], ["Mg", -3.25, -3.23, -0.01], ["Cd", -0.02, -3.23, -3.25], ["Cd", 0.02, 3.23, -3.25], ["Mg", 3.24, 0.0, -3.24]], "-1, not settled": [["Te", 2.71, -0.49, -0.47], ["Te", -0.46, 2.74, -0.5], ["Te", -0.43, -0.52, 2.75], ["Mg", -2.03, 0.98, -2.03], ["Mg", -2.02, -2.04, 1.0], ["Cd", 1.22, -2.21, -2.2], ["Te", -0.46, -3.82, -0.54], ["Te", -0.48, -0.56, -3.82], ["Te", -3.84, -0.55, -0.54], ["Te", 2.59, 2.53, 2.53], ["Mg", -2.06, 1.06, 4.32], ["Mg", -2.06, 4.33, 1.09], ["Mg", 4.3, 1.11, -2.13], ["Mg", 4.29, -2.16, 1.12], ["Cd", 1.11, 4.37, -2.17], ["Cd", 1.18, -2.2, 4.35]]}}}, "notes": {"on all the methods": ["Charges from +1 to −1 were calculated, in a supercell of 48 atoms whose images lie 11.2 Å apart. There, at one mean-value k-point, away from Γ, VASP relaxed 33 defect structures with PBEsol, and then, with r²SCAN+rVV10, the best at each charge that the defect held. A relaxation stops, often at its first step in the second functional, once it is predicted to gain under 4 meV more in the first or 8 meV in the second (16 after its first step), and that gain is counted. One that runs out of steps may have up to 50 meV left. The size correction (after Kumagai and Oba) uses a static permittivity of 7.9. Of the structures in PBEsol, 20 began from random distortions, at charges of +1, 0 and −1. Where PBEsol left other forms near the best there, the lowest few were relaxed in r²SCAN+rVV10 too. Last, two in PBEsol began from the best structure of a nearby charge. That stage found no clearly lower state that is counted.", "Only the nearest neighbours are listed, so longer bonds may be left out.", "Every value leaves out spin–orbit coupling, which in r²SCAN+rVV10 narrows the host's gap by 0.26 eV (11%).", "The host was relaxed with its symmetry kept. On a coarser k-mesh that both codes took, VASP's gap with the supercell's PAW files differs from our DFT code's in HSE06 by −0.081 eV (−3.0%), and in DD-RSH-CAM by −0.085 eV (−2.5%). The conduction-band bottom is set by our DFT code's gap, so depths below it from VASP's cells would change by as much against VASP's own.", "DD-RSH-CAM's share of exact exchange comes from the electronic permittivity in r²SCAN, and wasn't made self-consistent. Fitted to the screening in the random-phase approximation on r²SCAN's bands, its inverse range is 1.11 Å⁻¹.", "The search can still miss a lower structure. In 91 settled defects of a random sample, twelve further random starting structures at each charge that they held lowered the least energy at some Fermi level by over 0.1 eV in 11, in r²SCAN's first supercell. The median of those falls was 0.4 eV (17% of the gap), and the largest 1.9 eV. Counting unstable charges too, 27 of 424 states fell by over 0.1 eV. This record's values include no such further random structures.", "To scale any error here, 0.1 eV is 3.6% of this crystal's gap in HSE06. The tests and other runs of ours that the methods' notes cite mostly used earlier builds of the programs."], "on r²SCAN+rVV10": ["Aligned by the mean electrostatic potential, HSE06's valence-band top lies 0.29 eV below r²SCAN+rVV10's, and its conduction-band bottom 0.06 eV above r²SCAN+rVV10's, whose gap is 2.40 eV with the supercell's settings. Unless it is said below, a deep level stays put while those edges move, so its depth changes by that edge's shift.", "With r²SCAN+rVV10, VASP also relaxed the states that are stable or nearly so in a larger supercell, of 96 atoms whose images lie 15.8 Å apart, and corrected them likewise. That changed their energies by 0.00 eV at +1, −0.03 eV at 0, −0.04 eV at 0 with the electron trapped and −0.04 eV at −1. The results include those changes, while the structures and the relaxation that follows a capture are the first cell's. Any other charge takes the change of the nearest one that was repeated without a trapped carrier. Counting from the valence-band top, the first cell alone gave (+1/0) at 2.58 eV; (0/−1) at 2.73 eV. Not all of that is settled.", "At a charge of +1, it has 4 Te at 2.65 Å, where Mg had 4 Te at 2.79 Å. At a charge of −1, it has 3 Te at 2.79 to 2.83 Å, 2 Mg at 3.04 Å and 1 Cd at 3.35 Å, where Mg had 4 Te at 2.79 Å (of which 1 Te is now 4.42 Å away), and lies 1.9 Å off the site. At a charge of 0 the defect has the localised electron. 33% of its orbital is on one Al, with 52% in all on four Te nearby. The Al's 4 bonds to Te, of 2.65 Å, lengthen by 0.17 Å.", "These energies put the crystal 1 meV per atom above its competing phases of other formulas, which is within the functional's error, so it is taken as level with them, which narrows the chemical potentials' range or fixes them.", "The following capture's numbers are only for information, and aren't settled, since the energy of one of its two charges isn't. At a charge of 0 the defect can capture a hole from the valence-band top, which frees 2.54 eV. The atoms then move, by 4.6 amu^½ Å in mass-weighted distance, and give 0.53 eV to phonons, so the emission peaks at 2.01 eV. Of that relaxation, 0.09 eV is the correction for the cell's size, mostly for the ions' polarisation beyond it. The motion and its forces are only those within the cell. By the forces that set off that motion, the phonons' mean energy is 18 meV, and so the Huang–Rhys factor is 30. That makes the band 0.23 eV wide at half its height in the cold, and 0.40 eV at 300 K. The two states' parabolas cross 1.9 eV up, which is the classical barrier to capture without light. Any error in HSE06's gap passes into these energies.", "At a charge of 0 the electron is loosely trapped. In our tests such ones came out up to 1.1 eV deeper than in HSE06, so that charge's energy and levels aren't settled.", "These numbers aren't settled, and are only for information. The charges that came out stable are +1, 0 and −1. With the Fermi level at the valence-band top, the formation energy came out at 1.16 eV at a charge of 0. A localised carrier's energy is from an orbital of the distorted cell without it, and moves with its band edge from r²SCAN to HSE06. Counted from the valence-band top, the runs put the level (+1/0) at 2.54 eV and the level (0/−1) at 2.74 eV.", "With the Fermi level less than 1.38 eV above the valence-band top its energy is below zero, so it would form until it had pushed the Fermi level back.", "HSE06 often makes so wide a gap too narrow, by a few tenths of an eV or, in the widest, by over 2 eV, so levels may lie further from one edge or both than is given, and one just inside the true gap may be missed. The edges' error also passes into the formation energies of charged states, and of those with a shallow or localised carrier.", "The chemical potentials rest on energies at 0 K in r²SCAN+rVV10, by our DFT code, of the elements, the host and any competing phases, each relaxed within its symmetry and searched for lower magnetic states in small cells. Those phases were picked from lists of known and predicted crystals by earlier calculations and learned potentials' estimates, so one may have been missed. Unmeasured cells that seem to be only the host with a little of the guest weren't counted."], "on HSE06": ["Our DFT code then relaxed the perfect cell and four of the defect's structures in HSE06, on the same lattice but without dispersion forces. The perfect cell's atoms hardly moved. The valence-band top and the gap of 2.75 eV are HSE06's by our DFT code for the crystal's own cell, whose atoms were relaxed likewise, but on a k-mesh and with its symmetry kept. That hardly changed the gap.", "At each structure's end our DFT code searched for a lower electronic state, with the net spin free. The atoms were held in that search, so it can miss a state that is lower only once they have moved. For the states that count it found none more than 0.03 eV lower.", "With r²SCAN+rVV10, VASP also relaxed the states that are stable or nearly so in a larger supercell, of 96 atoms whose images lie 15.8 Å apart, and corrected them likewise. That changed their energies by 0.00 eV at +1, −0.04 eV at 0 and −0.04 eV at −1. HSE06 wasn't run in that cell, and its energies at those charges are given the same changes. Any other charge takes the change of the nearest one that was repeated without a trapped carrier. Where its own electron is spread and not trapped, that state takes the change of the one without it.", "As the Fermi level rises through the gap, the defect's charge goes from +1 to −1. (+1/−1) lies 2.63 eV above the valence-band top and 0.12 eV below the conduction-band bottom. It takes more than one electron at once, but there the charge 0 lies 0.08 eV higher by a hydrogen-like estimate, so near that a negative U isn't shown.", "Counting from the valence-band top, the study from r²SCAN+rVV10's energies, in the same gap, has (+1/0) at 2.54 eV; (0/−1) at 2.74 eV. That study's energy at a charge of 0 isn't plain r²SCAN's, whose self-interaction tends to spread a carrier. The trapped electron's energy is taken from its orbital, as calculated in the same structure without that carrier. Not all of that study's levels are settled.", "At a charge of +1, it has 4 Te at 2.64 Å, where Mg had 4 Te at 2.79 Å. At a charge of −1, it has 3 Te at 2.79 to 2.83 Å, 2 Mg at 3.04 Å and 1 Cd at 3.35 Å, where Mg had 4 Te at 2.79 Å (of which 1 Te is now 4.42 Å away), and lies 1.9 Å off the site.", "The defect's own relaxation in HSE06 gained 0.00 eV at +1, 0.01 eV at 0 and 0.00 eV at −1.", "A charge of 0 came out stable in r²SCAN, and here its energy is only an estimate, so the level that skips it may be false.", "HSE06 often makes so wide a gap too narrow, by a few tenths of an eV or, in the widest, by over 2 eV, so levels may lie further from one edge or both than is given, and one just inside the true gap may be missed."], "on DD-RSH-CAM": ["Our DFT code then relaxed the perfect cell and four of the defect's structures in DD-RSH-CAM, on the same lattice but without dispersion forces. The perfect cell's atoms moved by up to 0.01 Å, which gained 0.00 eV, and the defect's structures were given the same moves beforehand. The valence-band top and the gap of 3.36 eV are DD-RSH-CAM's by our DFT code for the crystal's own cell, whose atoms were relaxed likewise, but on a k-mesh and with its symmetry kept. That narrowed the gap by 0.01 eV. DD-RSH-CAM's share of exact exchange falls from 100% at short range to 18% at long range, which is the inverse of the crystal's electronic permittivity, and is half way between at 0.4 Å.", "At each structure's end our DFT code searched for a lower electronic state, with the net spin free. The atoms were held in that search, so it can miss a state that is lower only once they have moved. For the states that count it found none more than 0.03 eV lower.", "With r²SCAN+rVV10, VASP also relaxed the states that are stable or nearly so in a larger supercell, of 96 atoms whose images lie 15.8 Å apart, and corrected them likewise. That changed their energies by 0.00 eV at +1, −0.04 eV at 0 and −0.04 eV at −1. DD-RSH-CAM wasn't run in that cell, and its energies at those charges are given the same changes. Any other charge takes the change of the nearest one that was repeated without a trapped carrier. Where its own electron is spread and not trapped, that state takes the change of the one without it.", "As the Fermi level rises through the gap, the defect's charge goes from +1 to −1. (+1/−1) lies 2.98 eV above the valence-band top and 0.38 eV below the conduction-band bottom. It takes more than one electron at once (negative U), and there the charge 0 lies 0.18 eV higher.", "Counting from the valence-band top, the study from r²SCAN+rVV10's energies, in HSE06's gap of 2.8 eV, has (+1/0) at 2.54 eV; (0/−1) at 2.74 eV. That puts (+1/0) 0.21 eV and (0/−1) 0.02 eV below HSE06's conduction-band bottom. That study's energy at a charge of 0 isn't plain r²SCAN's, whose self-interaction tends to spread a carrier. The trapped electron's energy is taken from its orbital, as calculated in the same structure without that carrier. Not all of that study's levels are settled.", "At a charge of +1, it has 4 Te at 2.64 Å, where Mg had 4 Te at 2.78 Å. At a charge of −1, it has 3 Te at 2.79 to 2.82 Å, 2 Mg at 3.05 Å and 1 Cd at 3.35 Å, where Mg had 4 Te at 2.78 Å (of which 1 Te is now 4.43 Å away), and lies 1.9 Å off the site.", "The defect's own relaxation in DD-RSH-CAM gained 0.00 eV at +1, 0.01 eV at 0 and 0.01 eV at −1.", "The following capture's numbers are only for information, and aren't settled, since one of its two states isn't counted as stable. At a charge of −1 the defect can capture a hole from the valence-band top, which frees 2.79 eV. The atoms then rearrange, by 11.1 amu^½ Å in mass-weighted distance, and give 0.85 eV to phonons, so the emission peaks at 1.94 eV. Of that relaxation, 0.08 eV is the correction for the cell's size, mostly for the ions' polarisation beyond it. The motion and its forces are only those within the cell. An atom moves by 1.5 Å or more, even to the nearest copy of the final structure. Any error in DD-RSH-CAM's gap passes into these energies. So this capture's relaxation probably includes a step from one well to another, which one pair of parabolas doesn't describe, and no phonon energy, Huang–Rhys factor, barrier or width is given. This capture is at the level (0/−1), 2.79 eV above the valence-band top and 0.56 eV below the conduction-band bottom. That isn't among the levels above, since the state at a charge of 0 misses being stable by 0.18 eV where it comes nearest. In that state, with one unpaired electron and 53% of the atoms' spin on one Al and two Te, it has 4 Te at 2.80 Å, where Mg had 4 Te at 2.78 Å."]}, "run_times": ["HSE06 single point, with a search for lower states, in our DFT code (48 atoms): 160 s on 8 vCPUs (AMD EPYC).", "HSE06 relaxation, with a search for lower states, in our DFT code, 5 runs (48 atoms): 78 to 910 s each on 8 vCPUs (AMD EPYC, Intel Xeon).", "HSE06 band edges of the host in our DFT code (8 atoms): 6 s on 16 vCPUs (AMD EPYC).", "HSE06 relaxation of the host's own cell in our DFT code (8 atoms): 12 s on 8 vCPUs (Intel Xeon).", "HSE06 band edges of the host in our DFT code (8 atoms): 13 s on 8 vCPUs (Intel Xeon).", "DD-RSH-CAM single point, with a search for lower states, in our DFT code, 2 runs (48 atoms): 216 to 567 s each on 8 vCPUs (AMD EPYC, Intel Xeon).", "DD-RSH-CAM relaxation, with a search for lower states, in our DFT code, 5 runs (48 atoms): 153 to 747 s each on 8 vCPUs (AMD EPYC, Intel Xeon).", "DD-RSH-CAM band edges of the host in our DFT code (8 atoms): 9 s on 16 vCPUs (AMD EPYC).", "DD-RSH-CAM relaxation of the host's own cell in our DFT code (8 atoms): 51 s on 8 vCPUs (Intel Xeon).", "DD-RSH-CAM band edges of the host in our DFT code (8 atoms): 52 s on 8 vCPUs (Intel Xeon).", "HSE06 single point of a reference in our DFT code, 2 runs (1 to 2 atoms): 11 to 17 s each on 8 vCPUs (AMD EPYC).", "r²SCAN+rVV10 single point, with a search for lower states, in our DFT code, 4 runs (48 atoms): 43 to 206 s each on 8 vCPUs (AMD EPYC, Intel Xeon).", "r²SCAN+rVV10 single point of a reference in our DFT code, 2 runs (1 to 2 atoms): 4 s each on 8 vCPUs (AMD EPYC)."]}